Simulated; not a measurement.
{"formula": "Tb3Si2O6Cl5", "space_group": "C2/m", "property": "phonon spectrum", "method": {"name": "harmonic phonons by finite displacements in r²SCAN", "program": "Our DFT code for the forces and phonopy 4.13 for the interpolation, with our own scripts for the force constants and sums", "known_error": "In our tests of r²SCAN, 11 of 136 crystals with a measured structure had an imaginary mode, and in 7 crystals whose lowest mode was at 20i to 73i cm⁻¹, VASP's lay within 9 cm⁻¹ of it."}, "notes": ["The force constants are from frozen waves at 6 distinct wavevectors, on a superlattice that is at least 14 Å across.", "The LO–TO splitting is from Born charges and ε∞ found by perturbation theory in our DFT code with r²SCAN.", "The optical frequencies at Γ are without the shift of the longitudinal modes.", "The zone's boundary is listed only where a wave doubles the cell.", "The dispersion's lines are in the reciprocal axes of the conventional cell, and run from Γ up to the wave that doubles the primitive cell. A point with * is interpolated, which is least sure for the lowest branches, and can make a real mode imaginary. At ζ = 0 the longitudinal modes have their shift for that direction. Only the lowest and the highest modes are listed, and … stands for the rest.", "A negative frequency is an imaginary one.", "Wavevectors q are in the reciprocal axes of the conventional cell.", "Our tests of these vibrations against measurement had no crystal with a partly filled 4f shell in the core.", "The remaining notes are on the crystal's structure and ground state.", "Tb is calculated as trivalent, with its 4f electrons held in the core, so their moment and levels are left out. Its PAW file is pslibrary's, regenerated with an added f projector that was set by agreement with VASP.", "Tb's filled 4f level can really lie above the anions' bands, and narrow the gap greatly.", "The gap in r²SCAN is usually too narrow, unless a real 4f level lies inside it."], "caution": "Some of these results are doubtful; see the notes after them.", "values": {"has_imaginary_modes": true, "most_imaginary_frequency_cm-1": -113, "most_imaginary_at": "q = (1, 0, 1/2)", "highest_frequency_cm-1": 1152, "optical_frequencies_at_gamma_cm-1": [-111, 43, 44, 48, 50, 54, 62, 64, 69, 74, 75, 78, 78, 80, 88, 90, 93, 94, 95, 96, 110, 111, 114, 119, 122, 127, 134, 140, 146, 148, 155, 157, 157, 161, 167, 173, 173, 179, 183, 194, 195, 199, 216, 216, 217, 223, 226, 234, 238, 240, 244, 244, 246, 246, 250, 262, 265, 278, 285, 289, 295, 381, 388, 403, 411, 414, 416, 416, 427, 478, 479, 489, 489, 501, 523, 533, 559, 598, 623, 722, 806, 872, 910, 957, 969, 972, 1007, 1019, 1034, 1067, 1110, 1116, 1132], "highest_longitudinal_frequency_at_gamma_cm-1": 1152, "frequencies_at_zone_boundary_cm-1": {"q = (1, 0, 1/2)": [-113, 36, 44, 46, 52, 55, 61, 61, 64, 70, 73, 75, 75, 75, 79, 82, 87, 87, 88, 90, 93, 96, 96, 98, 102, 104, 111, 126, 132, 140, 140, 143, 143, 148, 150, 159, 166, 168, 168, 169, 172, 176, 183, 192, 192, 203, 209, 211, 227, 230, 232, 235, 242, 248, 250, 252, 257, 268, 275, 290, 294, 299, 301, 309, 351, 367, 385, 418, 420, 423, 433, 444, 464, 472, 488, 496, 503, 511, 518, 581, 587, 640, 705, 790, 920, 924, 952, 967, 970, 984, 1028, 1058, 1069, 1122, 1124, 1128], "q = (1, 0, 0)": [-113, 26, 39, 45, 50, 51, 55, 61, 62, 62, 63, 71, 77, 80, 84, 85, 87, 88, 90, 93, 95, 96, 99, 101, 107, 110, 112, 119, 135, 139, 140, 141, 146, 147, 150, 158, 159, 165, 169, 170, 171, 178, 184, 191, 192, 202, 210, 210, 228, 232, 236, 238, 241, 245, 249, 251, 255, 269, 275, 290, 293, 300, 301, 310, 351, 367, 385, 418, 420, 426, 434, 444, 464, 472, 488, 489, 496, 511, 518, 581, 587, 642, 705, 790, 917, 924, 955, 967, 970, 984, 1028, 1058, 1069, 1121, 1124, 1128], "q = (0, 0, 1/2)": [-111, 24, 33, 36, 42, 47, 52, 53, 56, 59, 64, 70, 72, 74, 80, 81, 83, 86, 90, 91, 95, 96, 101, 101, 109, 111, 120, 122, 122, 132, 140, 148, 149, 154, 156, 163, 165, 170, 175, 175, 179, 184, 188, 195, 214, 216, 220, 223, 228, 234, 236, 242, 242, 243, 244, 245, 248, 250, 261, 265, 278, 284, 290, 296, 381, 388, 403, 411, 414, 416, 424, 427, 478, 480, 489, 489, 523, 533, 550, 559, 599, 623, 747, 806, 872, 910, 968, 972, 972, 1007, 1019, 1034, 1067, 1110, 1116, 1152], "q = (1/2, 1/2, 1/2)": [-74, -70, 47, 53, 53, 56, 59, 60, 61, 68, 69, 73, 74, 78, 80, 84, 87, 88, 89, 90, 93, 98, 103, 108, 119, 120, 124, 125, 129, 130, 135, 140, 143, 145, 151, 152, 158, 159, 170, 173, 175, 181, 182, 190, 193, 204, 217, 219, 228, 234, 235, 238, 241, 250, 252, 256, 268, 271, 277, 279, 284, 290, 291, 298, 365, 374, 396, 410, 416, 418, 436, 439, 478, 479, 493, 493, 498, 500, 548, 564, 591, 634, 716, 793, 891, 923, 932, 987, 1006, 1006, 1019, 1019, 1069, 1122, 1122, 1132], "q = (1/2, 1/2, 0)": [-74, -69, 48, 52, 54, 56, 59, 62, 63, 65, 68, 70, 71, 78, 82, 85, 88, 89, 90, 95, 96, 98, 101, 108, 112, 115, 122, 125, 126, 130, 134, 139, 141, 146, 150, 151, 154, 159, 171, 172, 178, 186, 186, 190, 192, 203, 219, 220, 231, 232, 233, 238, 242, 250, 253, 254, 267, 269, 274, 281, 290, 293, 295, 298, 366, 374, 396, 410, 416, 417, 434, 443, 475, 480, 489, 492, 494, 494, 549, 564, 591, 635, 713, 794, 890, 923, 932, 988, 1004, 1004, 1022, 1023, 1068, 1120, 1125, 1130]}, "dispersion_cm-1": {"(ζ, 0, 0)": {"ζ = 0": [-96, 0, 0, 0, 43, 45, 48, 50, 54, 62, 65, 71, 75, 78, 79, 79, 81, "…", 1034, 1067, 1110, 1116, 1134], "ζ = 1/2*": [-79, -57, 36, 47, 49, 51, 53, 56, 62, 64, 67, 69, 72, 78, 80, "…", 1048, 1068, 1117, 1119, 1131], "ζ = 1": [-113, 26, 39, 45, 50, 51, 55, 61, 62, 62, 63, 71, 77, 80, 84, "…", 1058, 1069, 1121, 1124, 1128]}, "(0, ζ, 0)": {"ζ = 0": [-111, 0, 0, 0, 43, 44, 48, 50, 54, 62, 64, 69, 74, 75, 78, 79, 81, "…", 1034, 1067, 1116, 1132, 1132], "ζ = 1/2*": [-112, 24, 29, 42, 48, 55, 62, 62, 63, 66, 68, 74, 76, 77, 82, "…", 1045, 1068, 1119, 1127, 1130], "ζ = 1": [-113, 26, 39, 45, 50, 51, 55, 61, 62, 62, 63, 71, 77, 80, 84, "…", 1058, 1069, 1121, 1124, 1128]}, "(0, 0, ζ)": {"ζ = 0": [-111, 0, 0, 0, 43, 44, 48, 50, 54, 62, 65, 72, 75, 78, 79, 79, 81, "…", 1034, 1067, 1110, 1116, 1152], "ζ = 1/4*": [-111, 14, 22, 38, 40, 43, 46, 52, 54, 61, 63, 71, 74, 79, 80, "…", 1034, 1067, 1110, 1116, 1152], "ζ = 5/12*": [-111, 22, 34, 34, 42, 47, 52, 53, 56, 57, 63, 70, 74, 74, 80, "…", 1034, 1067, 1110, 1116, 1152], "ζ = 1/2": [-111, 24, 33, 36, 42, 47, 52, 53, 56, 59, 64, 70, 72, 73, 80, "…", 1034, 1067, 1110, 1116, 1152]}}, "density_of_states": {"bin_width_cm-1": 100, "percent_of_modes": [22, 23, 19, 4, 10, 4, 1, 2, 1, 5, 4, 3], "percent_imaginary": 1.6}, "mean_frequency_cm-1": null, "zero_point_energy_meV_per_atom": null, "vibrational_entropy_J_per_K_mol_atoms": null, "isochoric_heat_capacity_J_per_K_mol_atoms": null}, "structure": {"cell": {"a": 10.576, "b": 10.418, "c": 11.677, "beta": 103.21}, "sites": [["Tb", "4e", 0.25, 0.25, 0], ["Tb", "8j", 0.1669, 0.2486, 0.6694], ["Si", "8j", 0.0363, 0.1453, 0.144], ["O", "4g", 0, 0.142, 0], ["O", "4i", 0.0479, 0, 0.1935], ["O", "8j", 0.0872, 0.2187, 0.8281], ["O", "8j", 0.1744, 0.2177, 0.1718], ["Cl", "4i", 0.2233, 0, 0.6658], ["Cl", "4i", 0.3133, 0, 0.0029], ["Cl", "4i", 0.3779, 0, 0.3581], ["Cl", "8j", 0.1055, 0.2189, 0.4201]], "relaxed_in": "r²SCAN", "starting_structure": "a calculated one from the Materials Project"}, "ground_state": {"method": "r²SCAN", "program": "our DFT code", "energy_above_hull_meV_per_atom": 0, "magnetic_order_without_4f_moments": "none"}, "notes_on_the_results": {"notes": ["There are imaginary modes at 6 of the 6 wavevectors that were calculated. The lowest calculated mode is 113i cm⁻¹ at q = (1, 0, 1/2). It has 50% of its kinetic energy on O and 49% on Tb. O moves furthest. So the crystal would distort at 0 K, unless zero-point motion prevents it. Heat can make such a structure stable, which harmonic phonons can't show.", "The sums over the modes don't count as values, since they need every mode to be real. With every imaginary mode, which is 1.6% of all, taken as a real one of the same size, the sums over the zone give a mean frequency of 334 cm⁻¹, a zero-point energy of 62.1 meV per atom, and at 298 K an entropy of 26.6 and a heat capacity of 19.6 J/(K·mol of atoms). The lowest gap in the spectrum runs from 312 to 351 cm⁻¹."]}, "run_times": {"this_property": ["Our DFT code, r²SCAN single point, 235 runs: from 14 s (32 atoms, 32 k-points) to 62 s (64 atoms, 16 k-points) on 16 vCPUs (AMD EPYC), summing to 2.0 h.", "Our DFT code, r²SCAN DFPT permittivity and Born charges with their ground state (32 atoms, 18 k-points, 4×4×4 k-mesh for the field's response in a reduced basis): 5.0 min on 16 vCPUs (AMD EPYC).", "phonopy, phonon spectrum and thermal properties from given force constants (32 atoms): 9 s on 4 vCPUs (AMD EPYC).", "phonopy, phonon density of states from given force constants (32 atoms): 3 s on 4 vCPUs (AMD EPYC).", "phonopy, phonon dispersion from given force constants (32 atoms): 2 s on 4 vCPUs (AMD EPYC).", "Together these used 34 vCPU-hours."]}}